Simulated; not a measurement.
{"material": "amorphous C₄₀Si₃₈N₂₂ at 2.234 g/cm³", "nominal_atomic_percent": {"C": 40.0, "N": 22.0, "Si": 38.0}, "how_its_cells_were_made": "Learned potentials (NEPs) cooled 6 melts of about 100 atoms (starting temperature 3500 to 3900 K) at 7.7 to 34 K/ps, at the stated density. Of several coolings of each, the amorphous one of lowest energy was annealed by the learned potential PET-MAD. The amorphous ones were 6 from NEP89. VASP, in r²SCAN+rVV10 without spin, then relaxed each glass's atoms at 0 K. Springs hindered gas molecules from forming while it was hot. The density is an input. So fast a quench leaves far more dangling bonds than a real film has, and the composition may really crystallise or unmix.", "cell": "Number 3 of 6. One cell's values scatter about the glass's.", "atoms_in_the_cell": {"C": 40, "N": 22, "Si": 38}, "structure": {"method": "A learned potential's quench, last relaxed in r²SCAN+rVV10 by our DFT code.", "cubic_cell_side_angstrom": 11.132, "positions_angstrom": {"C": [[9.83, 6.86, 11.1], [2.65, 7.49, 1.97], [4.82, 4.21, 8.57], [10.81, 4.84, 8.2], [2.38, 5.07, 9.74], [6.61, 1.78, 7.39], [6.65, 8.05, 4.6], [3.59, 1.7, 10.23], [0.11, 2.83, 5.49], [5.22, 0.99, 1.77], [2.79, 6.5, 3.12], [2.56, 8.74, 9.06], [9.88, 9.78, 1.23], [8.82, 2.59, 7.76], [1.65, 4.5, 4.33], [3.47, 6.26, 6.07], [0.68, 0.13, 7.1], [8.09, 10.71, 8.98], [2.45, 8.61, 10.56], [9.39, 9.75, 11.01], [3.74, 6.8, 7.3], [0.54, 3.63, 4.36], [0.58, 10.96, 8.43], [4.31, 9.81, 1.09], [5.48, 7.69, 4.42], [8.76, 10.48, 10.09], [5.15, 1.48, 7.24], [2.68, 0.69, 10.46], [2.46, 3.14, 7.23], [2.1, 5.27, 3.14], [0.9, 9.9, 6.28], [0.53, 2.64, 9.46], [6.98, 3.92, 0.55], [5.93, 3.4, 0.22], [2.12, 5.36, 11.08], [7.36, 2.84, 7.87], [8.81, 5.96, 11.11], [4.86, 10.9, 1.45], [10.93, 7.02, 0.93], [7.12, 10.01, 6.64]], "N": [[2.71, 0.85, 5.51], [3.64, 3.37, 1.8], [5.34, 0.6, 4.77], [10.73, 8.29, 8.59], [4.06, 9.8, 6.65], [10.41, 5.87, 7.6], [7.83, 1.18, 3.37], [0.26, 8.57, 3.54], [9.19, 9.85, 4.32], [9.12, 3.63, 2.44], [6.21, 3.06, 3.35], [9.54, 3.3, 10.78], [1.54, 10.36, 1.91], [0.62, 3.28, 1.5], [4.02, 3.33, 4.85], [9.13, 0.88, 5.77], [8.27, 7.72, 8.77], [9.46, 8.11, 6.01], [2.91, 9.04, 4.34], [0.1, 0.91, 0.22], [10.51, 1.09, 3.03], [5.55, 8.58, 8.84]], "Si": [[10.46, 8.31, 2.09], [11.07, 2.63, 0.06], [9.72, 7.39, 7.53], [9.66, 8.26, 9.91], [3.63, 7.4, 4.55], [3.96, 8.11, 0.61], [0.95, 0.9, 9.79], [2.67, 10.19, 5.63], [8.72, 4.25, 0.82], [7.51, 6.28, 9.73], [3.99, 2.58, 8.36], [4.55, 2.31, 0.62], [0.98, 9.21, 8.16], [2.03, 4.29, 1.52], [3.9, 5.77, 8.87], [5.37, 7.23, 10.04], [7.09, 9.22, 8.34], [9.94, 3.3, 9.04], [4.23, 1.72, 5.55], [1.59, 7.11, 0.47], [11.06, 0.04, 1.69], [6.13, 1.23, 3.36], [5.46, 10.83, 6.33], [2.9, 4.4, 5.76], [6.56, 4.32, 8.62], [1.39, 1.76, 6.33], [10.64, 9.12, 5.05], [10.73, 2.92, 2.87], [4.58, 3.48, 3.26], [8.12, 0.57, 7.23], [7.98, 2.96, 3.63], [1.45, 3.93, 8.59], [2.58, 10.31, 0.5], [9.18, 0.42, 4.09], [8.05, 9.01, 5.36], [1.89, 8.97, 2.95], [9.46, 2.57, 5.93], [4.02, 8.59, 7.93]]}}, "density": {"method": "It's an input.", "g_per_cm3": 2.23}, "pressure": {"method": "The static pressure at that density, in r²SCAN+rVV10 by our DFT code.", "known_error": "It was within 1.5 GPa of VASP's in 19 films. It depends on the quench, and isn't a prediction of a deposited film's stress.", "gpa": -5.9}, "thermal_conductivity": {"method": "Calculated by the harmonic theory of Allen and Feldman, in r²SCAN+rVV10 without spin, by our plane-wave PAW DFT code. That relaxed the cell's atoms again at its volume, to 0.003 eV/Å, and found its force constants by perturbation theory, at 500 eV and the k-point (¼, ¼, ¼). They were interpolated to 4×4×4 wavevectors. The long-ranged forces of the Born charges are left out in this cell, where the filled and empty levels at that k-point, which may be a defect's, lie within 0.5 eV, and the levels there are smeared by 0.05 eV. A mode's diffusivity sums its couplings to the others by the heat flux, and we gave that sum's delta function a Gaussian's standard deviation of 1.7 meV, which is four spacings of the lower half of the modes. The modes have Bose–Einstein statistics, and the structure is frozen at every temperature. Anharmonicity, the long free paths of sound waves, any electrons' heat and a film's interfaces are left out.", "known_error": "It failed its check, and can read far too low. For 17 films of silicon nitride, silicon and carbon at room temperature, it gave a median 0.7 of the measured value, and 0.4 to 1.0 for eight in ten. It told them apart no better than one constant does. Hydrogenated silicon came out at a third of the measured value, and a bulk diamond-like carbon at under a tenth. Three carbon films read 0.8 to 1.5 at room temperature, and 0.4 to 0.9 at 100 K.", "cautions": ["Some of these results are doubtful; see the notes after them."], "at_300_k_w_per_m_k": 1.03, "along_x_y_and_z_at_300_k_w_per_m_k": [1.12, 0.954, 1.01], "by_temperature_w_per_m_k": {"100 K": 0.422, "150 K": 0.66, "200 K": 0.83, "250 K": 0.947, "300 K": 1.03, "400 K": 1.13, "500 K": 1.18, "600 K": 1.21}, "notes_on_the_results": {"cautions": ["In this cell, halving or doubling the Gaussian changes the value at 100 K by 15%."]}}, "notes_on_the_results": {"remarks": ["The cells that count have small voids, as 2% of their volume lies over 2.5 Å from any atom."]}, "run_times": ["r²SCAN+rVV10 relaxation, perturbation theory and Allen–Feldman sums in our DFT code (100 atoms): 513 s on 16 vCPUs (AMD EPYC)."]}